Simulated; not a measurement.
{"formula": "TiFeAl5", "space_group": "P4/mmm", "property": "altermagnetism and spin splitting", "method": {"name": "r²SCAN", "program": "dft", "known_error": "Its classing of a given order agreed with a second analysis for all 137 antiferromagnets in our tests, so it is as sure as the calculated order and structure."}, "notes": ["In the calculated order, spins are opposed in all of the Fe–Fe pairs at 4.04 Å and in none at 5.72 Å. The real crystal's pattern can be another.", "The remaining notes are on the crystal's structure and ground state.", "r²SCAN puts the magnetic metals Cr, Fe and Co too low in energy beside many of their compounds, so one that has been made can seem unstable, most of all where that element is among its competing phases.", "r²SCAN can give a metal moments that are too large, or that the real one lacks, and can choose the wrong order."], "structure": {"cell": {"a": 4.043, "c": 6.564}, "sites": [["Ti", "1a", 0, 0, 0], ["Fe", "1b", 0, 0, 0.5], ["Al", "1c", 0.5, 0.5, 0], ["Al", "4i", 0, 0.5, 0.2986]], "relaxed_in": "r²SCAN", "starting_structure": "a calculated one from the Alexandria database"}, "values": {"is_altermagnet": false, "largest_spin_moment_within_a_sphere_μB": 1.36}, "ground_state": {"method": "r²SCAN", "program": "dft", "energy_above_hull_meV_per_atom": 42, "magnetic_order": "antiferromagnetic"}, "notes_on_the_results": {"notes": ["It isn't an altermagnet, since a translation takes one spin's atoms to the other's, which makes the two spins' bands the same at every k-point. None of the orders that were searched is one."]}}